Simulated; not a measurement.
{"formula": "Ti3NiRh2GaAl2", "space_group": "Amm2", "property": "plasma frequency and Fermi velocity", "method": {"name": "r²SCAN", "program": "The DFT code and BoltzTraP2 26.3.1", "known_error": "In our tests on 28 metals, its plasma frequencies missed the measured ones by 13% in the median and were mostly too high, most of all in the magnets Fe and FeSn, at 1.7 and 2.6 times the measured."}, "notes": ["BoltzTraP2 interpolated the bands from 1804 irreducible k-points. The sums over the Fermi surface are at 300 K, without spin–orbit coupling. The plasma frequency is Drude's, unscreened. All electrons are taken to have one mean free path λ, which isn't calculated. Correlations that make electrons heavier are left out."], "caution": "Some of these results are doubtful; see the notes after them.", "values": {"plasma_frequency_eV": 1.42, "rms_fermi_velocity_1e5_m_per_s": 2.41, "resistivity_times_mean_free_path_1e-16_ohm_m2": 61.4, "lowest_plasma_frequency_eV": 0.68, "highest_plasma_frequency_eV": 2.27, "resistivity_times_mean_free_path_along_best_axis_1e-16_ohm_m2": 25.0, "resistivity_times_mean_free_path_along_worst_axis_1e-16_ohm_m2": 227}, "structure": {"cell": {"a": 3.022, "b": 12.206, "c": 7.105}, "sites": [["Ti", "2a", 0, 0, 0], ["Ti", "4d", 0, 0.1931, 0.4107], ["Ni", "2a", 0, 0, 0.6024], ["Rh", "4e", 0.5, 0.1692, 0.1029], ["Ga", "2b", 0.5, 0, 0.336], ["Al", "4e", 0.5, 0.131, 0.7399]], "relaxed_in": "r²SCAN", "starting_structure": "a calculated one from the Open Quantum Materials Database"}, "ground_state": {"method": "r²SCAN", "program": "dft", "energy_above_hull_meV_per_atom": 43, "magnetic_order": "none"}, "notes_on_the_results": {"notes": ["The plasma frequency is 2.27 eV along a, 0.68 along c and 0.68 along b, with a root mean square of 1.42. On their own k-mesh, these sums have 0.19 states per eV and atom at the Fermi level.", "The resistivity times λ is 25.0 × 10⁻¹⁶ Ω m² along a, 221 along c and 227 along b, with a harmonic mean of 61.4.", "Its free electrons move almost only along one direction. Such a metal often opens a gap by a Peierls distortion, which needs a larger cell or less symmetry than the relaxation allows."]}, "run_times": {"this_property": ["r²SCAN single point with band energies (9 atoms, 336 k-points, bands at 106 k-points): 25 s on 4 vCPUs (AMD EPYC).", "r²SCAN single point with band energies, 7 runs (9 atoms, 336 k-points): from 17 s (bands at 258 k-points) to 30 s (bands at 902 k-points) on 16 vCPUs (AMD EPYC), summing to 2.5 min.", "BoltzTraP2, band interpolation and Boltzmann transport, 4 runs (9 atoms, 6 bands): from 3 s (106 irreducible k-points) to 15 s (1,804 irreducible k-points) on 4 vCPUs (AMD EPYC), summing to 25 s.", "Together these used 44 vCPU-minutes."]}}